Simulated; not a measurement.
{"property": "hyperfine couplings of a paramagnetic defect, as ESR and ENDOR would see them", "host": "wurtzite AlN", "formula": "AlN", "defect": "Mg on a site of Al next to Zn on a site of Al", "symbol": "Mg_Al–Zn_Al", "charge": -1, "spin_S": "1/2", "method": "Every coupling is calculated by DFT, and not measured, in the plane-wave PAW program VASP 6.6.1 (a patched build), with the tensors as in Szász, Hornos, Marsman and Gali (Phys. Rev. B 88, 075202). Each is under its method's name: the screened hybrid HSE06; DD-PBE0, an unscreened hybrid with a share of 1/ε∞ = 0.236 of exact exchange (with ε∞ from r²SCAN in our DFT code); the meta-GGA r²SCAN; or the GGA PBEsol. With less exact exchange a trapped carrier tends to spread further. The cell has 160 sites, on r²SCAN's lattice from our DFT code, with the Γ point alone, a cutoff of 405 eV and the PAW files Al_GW, Mg_pv, N and Zn_GW. The starting structure and the spin came from an earlier search over sites, shapes and spins, in r²SCAN and HSE06 in our DFT code. HSE06 relaxed it at that spin, aiming at forces under 0.05 eV/Å. Each method was then made self-consistent at that one structure and spin, from HSE06's orbitals. To show the one k-point's error, which is probably smaller in the hybrids, PBEsol was also run on a 2×2×2 Monkhorst–Pack mesh. The contact term includes VASP's perturbative term for the core's polarisation at N, which VASP finds with a GGA's potential in every method. It leaves out the frozen core's polarisation at Al, Mg and Zn. The calculation is scalar-relativistic, with no spin–orbit coupling, and so has no g shift and no orbital term. It has no vibrations either. Nuclear spins, moments and abundances are from EasySpin's table, after Stone (IAEA INDC(NDS)-0658 and 0650). For Zn the quadrupole moment is from Stone's later table (INDC(NDS)-0833).", "lab_check": "For nuclei other than transition-metal guests' own, the method passed its check against 73 measured couplings of 45 centres: HSE06's median error in a coupling's size was 7%, with 65 within 30%. DD-PBE0's was 7%, r²SCAN's 10% and PBEsol's 19%. HSE06's median error in 16 measured quadrupole couplings' sizes was 8%, and 58 of 71 centres had the point group of their source's model. Signs weren't checked, and many of the measured values were read from abstracts or from others' tables. Another 8 measured centres have no finished calculation.", "known_error": "In tests in HSE06 on a few centres, the largest coupling of the atom with the most spin changed by up to 7% in a cell twice as large (5 centres, in SiC, AlN, Si₃N₄ and HfO₂), by up to 3% with a higher cutoff and finer grids (9 centres), and by under 1% when relaxed further (10). In the first two of those tests, weaker couplings changed by up to 11% and 6%. All of those were at the Γ point. For five more centres in smaller cells of InGaZnO₄, In₂O₃ and ZnO, three of them at a mean-value point, the higher cutoff and finer grids changed none by over 4%. In narrower gaps the spin reaches further, and the errors are larger: for Se⁺ in Si, in PBEsol, 512 sites on a mesh changed the nearest Si's coupling by about 20%, and a weaker one by over a factor of two. Each PAW file was tested on a few small radicals or free ions, against all-electron X2C in PySCF in the same functional, with the coupling's operator by our own code. Each isotope below has VASP's error in a for the worst test with s-like spin, and for the worst with pure p or d spin, whose a comes from polarisation alone, where there was such a test. Those errors are percentages of the all-electron HSE06 value, and a positive one lies on the side away from zero. With p or d spin, much of r²SCAN's and PBEsol's difference from HSE06 in a is this error in the core's treatment, so b and the atoms' spins compare the functionals more fairly. The field gradients weren't tested in that way. Quadrupole couplings of B, Zn, Ga, Ge and In may be somewhat off. Searching 61 defects again, with three times the random moves, found a lower state at 7 of their 183 stable charges (4%).", "definitions": "Couplings are for H = S·A·I, with the state's whole spin S, and include the sign of the isotope's magnetic moment. The isotropic part a is the contact term. The axial part b is half of the dipolar principal value of largest size, so an axial tensor has a + 2b along its axis and a − b across it. At g = 2, 28.0 MHz splits a line by 1 mT. Vzz is the electric field gradient's principal value of largest size, and η is |Vxx − Vyy|/|Vzz|. In the methods other than HSE06, b and Vzz are from the principal values whose axes lie nearest to HSE06's. An atom's spin is the net spin, in electrons, of all the space that is nearer to it than to any other atom, so a vacancy's is shared among its neighbours. The parts by angular momentum are those within its PAW sphere, which misses much of a diffuse orbital and can take in some of a neighbour's. Places are in Å from the defect's middle. They and the axes are in the Cartesian frame of the primitive cell below. A small v is a vacancy.", "notes": ["The a of Zn is rough here, as it leaves out the core's polarisation. VASP's term for that is 14% of it in PBEsol.", "The quadrupole coupling of Al may be somewhat too small, through its PAW file."], "structure_in_HSE06": {"in_words": "One Zn lies on a 4-fold site of Al, with 4 N at 1.97 to 2.11 Å. One Mg lies on a 4-fold site of Al, with 4 N at 2.00 to 2.07 Å. Those two atoms are 3.10 Å apart.", "atoms_as_element_x_y_z_spin": ["Zn -0.78 -0.45 -1.26 0.05", "Mg 0.78 0.45 1.26 0.01", "N 0.86 0.50 -1.77 0.01", "N -2.46 0.49 -1.77 0.07", "N -0.81 -2.38 -1.77 0.07", "N 2.42 -0.55 0.68 0.00", "N 0.74 2.37 0.68 0.00", "N -0.96 -0.55 0.85 0.64", "N 0.73 0.42 3.32 0.06"]}, "spin_on_all_atoms_by_element": {"HSE06": {"Al": 0.0, "Mg": 0.01, "N": 0.94, "Zn": 0.05}, "DD-PBE0": {"Al": 0.0, "Mg": 0.01, "N": 0.94, "Zn": 0.05}, "r²SCAN": {"Al": 0.0, "Mg": 0.01, "N": 0.93, "Zn": 0.06}, "PBEsol": {"Al": 0.02, "Mg": 0.01, "N": 0.91, "Zn": 0.07}, "PBEsol on the mesh": {"Al": 0.02, "Mg": 0.01, "N": 0.9, "Zn": 0.07}}, "isotopes": {"⁶⁷Zn": {"I": "5/2", "γ/2π_MHz/T": 2.669, "Q_barn": 0.122, "natural_abundance_percent": 4.1, "tests_on_radicals": {"with s-like spin": {"all_electron_a_in_HSE06_MHz": 577, "VASP's_error_percent": {"HSE06": -2, "r²SCAN": -1, "PBEsol": 0}}, "VASP's_error_in_b_in_HSE06_percent": 3}}, "²⁵Mg": {"I": "5/2", "γ/2π_MHz/T": -2.608, "Q_barn": 0.199, "natural_abundance_percent": 10.0, "tests_on_radicals": {"with s-like spin": {"all_electron_a_in_HSE06_MHz": -177, "VASP's_error_percent": {"HSE06": 0, "r²SCAN": -6, "PBEsol": 0}}, "VASP's_error_in_b_in_HSE06_percent": 1}}, "¹⁴N": {"I": "1", "γ/2π_MHz/T": 3.078, "Q_barn": 0.02044, "natural_abundance_percent": 99.632, "tests_on_radicals": {"with s-like spin": {"all_electron_a_in_HSE06_MHz": 127, "VASP's_error_percent": {"HSE06": 2, "r²SCAN": 13, "PBEsol": 5}}, "with pure p spin": {"all_electron_a_in_HSE06_MHz": 26.2, "VASP's_error_percent": {"HSE06": 6, "r²SCAN": 67, "PBEsol": 22}}, "VASP's_error_in_b_in_HSE06_percent": 3}}, "²⁷Al": {"I": "5/2", "γ/2π_MHz/T": 11.103, "Q_barn": 0.1466, "natural_abundance_percent": 100.0, "tests_on_radicals": {"with s-like spin": {"all_electron_a_in_HSE06_MHz": 640, "VASP's_error_percent": {"HSE06": -1, "r²SCAN": -5, "PBEsol": 0}}, "with pure p spin": {"all_electron_a_in_HSE06_MHz": -118, "VASP's_error_percent": {"HSE06": 4, "r²SCAN": 11, "PBEsol": -4}}, "VASP's_error_in_b_in_HSE06_percent": 0}}}, "about_the_shells": "No symmetry was imposed on the runs. The approximate point group has those of the crystal's operations that keep the nearby atoms within 0.07 Å (0.2 Å in a flexible network, if its bonds match), and the main spins and their couplings within 15%, in HSE06 or on a mesh if one was run. Spins and tensors are averaged over it, since the supercell and its k-point often have less symmetry than the defect. Where they split like nuclei by more than that, the group found is too low. A shell is the nuclei of one element that lie about as far from the defect's middle and whose principal values match within about 5% of the largest, by symmetry or by chance. Its values are their mean, and its place, neighbours and axis are those of one of them. Only the defect's own atoms, those with the most spin and the most strongly coupled are given, and none that lies nearly as close to the defect's image in the next cell. The values are for one frozen structure, whose spin can be gathered on fewer atoms than ESR finds. A real centre that hops or tunnels between like distortions shows their average, and one on another of the host's sites may differ.", "approximate_point_group": "Cs", "shells": [{"nucleus": "⁶⁷Zn", "count": 1, "role": "the defect's own", "place_Å": "-0.78 -0.45 -1.26", "from_the_nearest_atom_with_the_most_spin_Å": 2.11, "neighbours": "4 N at 1.97 to 2.11 Å", "spin_on_each_atom": {"HSE06": 0.05, "DD-PBE0": 0.05, "r²SCAN": 0.059, "PBEsol": 0.065, "PBEsol on the mesh": 0.067}, "spin_in_its_sphere_in_HSE06": {"s": -0.01, "p": 0.021, "d": 0.042}, "isotropic_a_MHz": {"HSE06": -46.6, "DD-PBE0": -46.5, "r²SCAN": -44.7, "PBEsol": -22.7, "PBEsol on the mesh": -23.5}, "axial_b_MHz": {"HSE06": 8.8, "DD-PBE0": 8.87, "r²SCAN": 9.15, "PBEsol": 8.07, "PBEsol on the mesh": 8.57}, "principal_values_in_HSE06_MHz": [-57.2, -53.7, -29.1], "axis_of_b_in_HSE06": "-0.06 -0.04 1.00", "quadrupole_coupling_eQVzz/h_MHz": {"HSE06": 32.2, "DD-PBE0": 32.3, "r²SCAN": 31.3, "PBEsol": 27.2, "PBEsol on the mesh": 28.3}, "η_in_HSE06": 0.23}, {"nucleus": "²⁵Mg", "count": 1, "role": "the defect's own", "place_Å": "0.78 0.45 1.26", "from_the_nearest_atom_with_the_most_spin_Å": 2.05, "neighbours": "4 N at 2.00 to 2.07 Å", "spin_on_each_atom": {"HSE06": 0.007, "DD-PBE0": 0.007, "r²SCAN": 0.006, "PBEsol": 0.008, "PBEsol on the mesh": 0.008}, "spin_in_its_sphere_in_HSE06": {"s": -0.002, "p": 0.002, "d": 0.003}, "isotropic_a_MHz": {"HSE06": 3.75, "DD-PBE0": 3.71, "r²SCAN": 3.53, "PBEsol": 2.75, "PBEsol on the mesh": 2.82}, "axial_b_MHz": {"HSE06": -0.95, "DD-PBE0": -0.95, "r²SCAN": -0.83, "PBEsol": -0.74, "PBEsol on the mesh": -0.72}, "principal_values_in_HSE06_MHz": [4.76, 4.65, 1.85], "axis_of_b_in_HSE06": "0.85 0.49 0.19", "quadrupole_coupling_eQVzz/h_MHz": {"HSE06": 7.57, "DD-PBE0": 7.52, "r²SCAN": 7.49, "PBEsol": 7.32, "PBEsol on the mesh": 7.29}, "η_in_HSE06": 0.8}, {"nucleus": "¹⁴N", "count": 1, "role": "the one with the most spin in HSE06", "place_Å": "-0.96 -0.55 0.85", "neighbours": "2 Al at 1.86 Å, 1 Mg at 2.05 Å and 1 Zn at 2.11 Å", "spin_on_each_atom": {"HSE06": 0.645, "DD-PBE0": 0.641, "r²SCAN": 0.573, "PBEsol": 0.461, "PBEsol on the mesh": 0.473}, "spin_in_its_sphere_in_HSE06": {"s": 0.014, "p": 0.424}, "isotropic_a_MHz": {"HSE06": 15.8, "DD-PBE0": 15.1, "r²SCAN": 32.6, "PBEsol": 10.8, "PBEsol on the mesh": 11.1}, "core's_part_of_a_in_HSE06_MHz": -30.3, "axial_b_MHz": {"HSE06": 30.5, "DD-PBE0": 30.4, "r²SCAN": 27.8, "PBEsol": 21.6, "PBEsol on the mesh": 22.1}, "principal_values_in_HSE06_MHz": [76.8, -14.9, -14.5], "axis_of_b_in_HSE06": "0.34 0.20 0.92", "quadrupole_coupling_eQVzz/h_MHz": {"HSE06": 5.79, "DD-PBE0": 5.77, "r²SCAN": 5.24, "PBEsol": 4.3, "PBEsol on the mesh": 4.42}, "η_in_HSE06": 0.13}, {"nucleus": "²⁷Al", "count": 2, "place_Å": "-0.83 -2.34 1.33", "from_the_nearest_atom_with_the_most_spin_Å": 1.86, "neighbours": "4 N at 1.86 to 1.90 Å", "spin_on_each_atom": {"HSE06": -0.002, "DD-PBE0": -0.002, "r²SCAN": -0.003, "PBEsol": 0.001, "PBEsol on the mesh": 0.001}, "spin_in_its_sphere_in_HSE06": {"s": -0.003, "p": -0.005, "d": 0.003}, "isotropic_a_MHz": {"HSE06": -24.5, "DD-PBE0": -24.3, "r²SCAN": -23.0, "PBEsol": -17.1, "PBEsol on the mesh": -17.5}, "axial_b_MHz": {"HSE06": 0.7, "DD-PBE0": 0.7, "r²SCAN": 0.47, "PBEsol": 0.5, "PBEsol on the mesh": 0.54}, "principal_values_in_HSE06_MHz": [-25.3, -25.1, -23.1], "axis_of_b_in_HSE06": "-0.03 0.99 -0.11", "quadrupole_coupling_eQVzz/h_MHz": {"HSE06": 3.19, "DD-PBE0": 3.19, "r²SCAN": 3.19, "PBEsol": 3.32, "PBEsol on the mesh": 3.31}, "η_in_HSE06": 0.59}, {"nucleus": "¹⁴N", "count": 2, "place_Å": "-0.81 -2.38 -1.77", "from_the_nearest_atom_with_the_most_spin_Å": 3.2, "neighbours": "3 Al at 1.85 to 1.88 Å and 1 Zn at 1.99 Å", "spin_on_each_atom": {"HSE06": 0.066, "DD-PBE0": 0.067, "r²SCAN": 0.074, "PBEsol": 0.079, "PBEsol on the mesh": 0.079}, "spin_in_its_sphere_in_HSE06": {"s": 0.002, "p": 0.048}, "isotropic_a_MHz": {"HSE06": 4.01, "DD-PBE0": 3.93, "r²SCAN": 5.5, "PBEsol": 2.99, "PBEsol on the mesh": 2.98}, "core's_part_of_a_in_HSE06_MHz": -3.46, "axial_b_MHz": {"HSE06": 3.57, "DD-PBE0": 3.59, "r²SCAN": 3.93, "PBEsol": 3.98, "PBEsol on the mesh": 3.93}, "principal_values_in_HSE06_MHz": [11.2, 0.47, 0.41], "axis_of_b_in_HSE06": "0.02 0.69 0.72", "quadrupole_coupling_eQVzz/h_MHz": {"HSE06": 0.96, "DD-PBE0": 0.97, "r²SCAN": 1.04, "PBEsol": 1.08, "PBEsol on the mesh": 1.07}, "η_in_HSE06": 0.38}, {"nucleus": "¹⁴N", "count": 1, "place_Å": "0.73 0.42 3.32", "from_the_nearest_atom_with_the_most_spin_Å": 3.15, "neighbours": "3 Al at 1.85 to 1.86 Å and 1 Mg at 2.07 Å", "spin_on_each_atom": {"HSE06": 0.056, "DD-PBE0": 0.057, "r²SCAN": 0.068, "PBEsol": 0.083, "PBEsol on the mesh": 0.083}, "spin_in_its_sphere_in_HSE06": {"s": 0.002, "p": 0.041}, "isotropic_a_MHz": {"HSE06": 3.74, "DD-PBE0": 3.64, "r²SCAN": 5.19, "PBEsol": 2.91, "PBEsol on the mesh": 2.97}, "core's_part_of_a_in_HSE06_MHz": -2.97, "axial_b_MHz": {"HSE06": 3.08, "DD-PBE0": 3.08, "r²SCAN": 3.58, "PBEsol": 4.09, "PBEsol on the mesh": 4.08}, "principal_values_in_HSE06_MHz": [9.89, 0.68, 0.66], "axis_of_b_in_HSE06": "0.37 0.21 0.90", "quadrupole_coupling_eQVzz/h_MHz": {"HSE06": -0.34, "DD-PBE0": -0.34, "r²SCAN": -0.31, "PBEsol": -0.27, "PBEsol on the mesh": -0.27}, "η_in_HSE06": 0.77}, {"nucleus": "¹⁴N", "count": 2, "place_Å": "-0.82 -2.28 3.23", "from_the_nearest_atom_with_the_most_spin_Å": 2.95, "neighbours": "4 Al at 1.88 to 1.90 Å", "spin_on_each_atom": {"HSE06": 0.025, "DD-PBE0": 0.026, "r²SCAN": 0.027, "PBEsol": 0.027, "PBEsol on the mesh": 0.029}, "spin_in_its_sphere_in_HSE06": {"s": 0.001, "p": 0.019}, "isotropic_a_MHz": {"HSE06": 1.75, "DD-PBE0": 1.71, "r²SCAN": 2.2, "PBEsol": 1.0, "PBEsol on the mesh": 1.08}, "core's_part_of_a_in_HSE06_MHz": -1.4, "axial_b_MHz": {"HSE06": 1.54, "DD-PBE0": 1.54, "r²SCAN": 1.6, "PBEsol": 1.51, "PBEsol on the mesh": 1.57}, "principal_values_in_HSE06_MHz": [4.84, 0.23, 0.2], "axis_of_b_in_HSE06": "-0.02 -0.55 0.83", "quadrupole_coupling_eQVzz/h_MHz": {"HSE06": 0.1, "DD-PBE0": 0.1, "r²SCAN": 0.11, "PBEsol": 0.15, "PBEsol on the mesh": 0.13}, "η_in_HSE06": 0.92}, {"nucleus": "²⁷Al", "count": 1, "place_Å": "-0.82 -0.47 3.81", "from_the_nearest_atom_with_the_most_spin_Å": 2.97, "neighbours": "4 N at 1.85 to 1.91 Å", "spin_on_each_atom": {"HSE06": -0.003, "DD-PBE0": -0.003, "r²SCAN": -0.004, "PBEsol": -0.002, "PBEsol on the mesh": -0.002}, "spin_in_its_sphere_in_HSE06": {"p": -0.001, "d": -0.001}, "isotropic_a_MHz": {"HSE06": 3.19, "DD-PBE0": 3.25, "r²SCAN": 2.3, "PBEsol": 1.54, "PBEsol on the mesh": 1.73}, "axial_b_MHz": {"HSE06": 0.36, "DD-PBE0": 0.36, "r²SCAN": 0.32, "PBEsol": 0.34, "PBEsol on the mesh": 0.35}, "principal_values_in_HSE06_MHz": [3.9, 2.86, 2.79], "axis_of_b_in_HSE06": "0.03 0.02 1.00", "quadrupole_coupling_eQVzz/h_MHz": {"HSE06": -4.22, "DD-PBE0": -4.23, "r²SCAN": -4.09, "PBEsol": -4.06, "PBEsol on the mesh": -3.98}, "η_in_HSE06": 0.43}], "agreement_between_methods": {"about": "Each is against HSE06. The overlap is 1 − Σ|s − s′|/Σ(|s| + |s′|) over all atoms, and is 1 where their spins are the same. The counts and the mean are over the shells above that have a principal value of 5 MHz or more in HSE06, and the mean is of the changes' sizes, in the principal value whose axis lies nearest to that of HSE06's largest. DD-PBE0 has nearly HSE06's share of exact exchange in this host, so their agreement is little test.", "DD-PBE0": {"overlap_of_the_atoms'_spins": 1.0, "shells_with_the_same_sign_of_a": "5 of 5", "same_strongest_shell": true, "mean_change_in_the_largest_principal_value_percent": 1}, "r²SCAN": {"overlap_of_the_atoms'_spins": 0.93, "shells_with_the_same_sign_of_a": "5 of 5", "same_strongest_shell": true, "mean_change_in_the_largest_principal_value_percent": 13}, "PBEsol": {"overlap_of_the_atoms'_spins": 0.82, "shells_with_the_same_sign_of_a": "5 of 5", "same_strongest_shell": true, "mean_change_in_the_largest_principal_value_percent": 23}}, "host_crystal": {"space_group": "P6_3mc", "primitive_cell_Å": ["3.1071 0.0000 0.0000", "-1.5536 2.6908 0.0000", "0.0000 0.0000 4.9789"], "supercell_matrix": [[-4, 0, 0], [1, -2, 2], [2, 5, 0]], "nearest_image_Å": 12.4}, "run_times": ["a rough start in PBEsol or PBEsol+U, an HSE06 relaxation, and the couplings in HSE06 and then in the three other methods, and in PBEsol on a mesh, in VASP (160 atoms): 4,343 s on 16 vCPUs (AMD EPYC)."]}